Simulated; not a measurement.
{"formula": "K2Hf2O5", "space_group": "Pnna", "property": "relaxed structure and formation energy", "method": {"name": "r²SCAN", "program": "dft", "known_error": "On oxides and halides in our tests, it missed measured formation enthalpies by 0.07 eV per atom and volumes by 1% on average. Its competing phases and elements may have used any of our builds. Put on one zero, their energies agreed within 0.13 meV per atom in nine of ten, but about one magnetic run in fifty ended in another state."}, "notes": ["A learned potential took the relaxation's first steps, and DFT finished it. No distortion of lower symmetry was looked for, except any that an order of spins or orbitals brings, so the crystal may be unstable against one.", "The values with spin–orbit coupling rest on a further run, with no atom moved. All the others leave it out.", "The hull is built from a list of measured and predicted phases of these elements, in the same method. Most of those were relaxed by a learned potential and then loosely by DFT, which in a few left the potential's cell as it was.", "In our tests the cohesive energies of 22 transition metals missed by 0.4 eV per atom on average, and a compound carries its elements' errors in proportion.", "A label such as O1 counts that element's sites, in the structure's order.", "The formation energy is relative to bcc K, hcp Hf and O₂ molecules.", "The gap in r²SCAN is typically 20 to 30% too narrow, by our tests."], "values": {"formation_energy_eV_per_atom": -3.118, "energy_above_hull_meV_per_atom": 5, "cohesive_energy_eV_per_atom": 6.3, "band_gap_eV": 5.03, "gap_is_direct": true, "least_direct_gap_eV": 5.03, "density_g_per_cm3": 6.33, "volume_Å3_per_atom": 15.01, "magnetic_order": "none", "formation_energy_with_spin_orbit_eV_per_atom": -3.115, "band_gap_with_spin_orbit_eV": 5.01, "least_direct_gap_with_spin_orbit_eV": 5.02, "dimensions_of_bonding": 3, "is_polar": false, "nearest_neighbours_Å": {"Hf–O": 2.01, "K–O": 2.55}, "neighbours": {"K": "7 O at 2.55 to 3.19 Å and 2 K at 3.19 Å [1 more O at 3.50 Å]", "Hf": "6 O at 2.01 to 2.24 Å [HfO₆ octahedron, uneven bonds, angles 74 to 99°]", "O1": "2 Hf at 2.01 Å (132° apart) and 2 K at 2.55 Å", "O2": "2 Hf at 2.08 Å (93° apart) and 4 K (2 at 2.71 and 2 at 3.01 Å)", "O3": "2 Hf at 2.03 Å (167° apart) and 4 K (2 at 2.99 and 2 at 3.04 Å)", "O4": "3 Hf (1 at 2.08, 1 at 2.22 and 1 at 2.24 Å) and 2 K at 2.69 and 3.19 Å"}, "shortest_distances_of_other_pairs_Å": {"Hf–Hf": 3.01, "K–Hf": 3.43}, "lowest_mixture_of_other_formulas": [{"formula": "K4Hf5O12", "space_group": "P-3m1", "share_of_atoms": 0.778, "formation_energy_eV_per_atom": -3.237, "structure_is_from": "the Materials Project"}, {"formula": "K2HfO3", "space_group": "P6_3/mcm", "share_of_atoms": 0.222, "formation_energy_eV_per_atom": -2.722, "structure_is_from": "the Materials Project"}], "energy_above_that_mixture_meV_per_atom": 5}, "structure": {"cell": {"a": 5.812, "b": 10.7, "c": 8.692}, "sites": [["K", "8e", 0.0678, 0.1668, 0.0751], ["Hf", "8e", 0.0324, 0.0763, 0.6598], ["O", "4c", 0.25, 0, 0.2456], ["O", "4c", 0.25, 0, 0.8245], ["O", "4d", 0.4932, 0.25, 0.25], ["O", "8e", 0.1276, 0.6066, 0.9493]], "relaxed_in": "r²SCAN", "before_relaxation": {"source": "a calculated one from the Materials Project", "space_group": "Pnna", "cell": {"a": 5.788, "b": 10.668, "c": 8.669}, "sites": [["K", "8e", 0.0675, 0.1669, 0.0756], ["Hf", "8e", 0.033, 0.0764, 0.6595], ["O", "4c", 0.25, 0, 0.247], ["O", "4c", 0.25, 0, 0.8239], ["O", "4d", 0.4938, 0.25, 0.25], ["O", "8e", 0.1278, 0.6063, 0.9493]]}}, "notes_on_the_results": {"notes": ["Through its 6 O, Hf shares a face with 1 Hf, an edge with 1 Hf, and corners with 4 Hf (Hf–O–Hf 132 to 167°). That count leaves out K.", "Learned potentials relaxed some other structures of this formula and put them higher, and DFT didn't calculate them. The nearest are in space groups P4/mmm and C2/m, and are estimated to lie about 105 and 105 meV per atom higher.", "The relaxed crystal is itself among the listed phases, one from the Materials Project, and the Materials Project or the COD lists a sample in its space group.", "No moments survive from a start with parallel spins.", "The band gap is direct, at the zone-boundary point k = (0, 0, 0.5). The valence bands are as high at a point near k = (0, 0, 0.22), to within 0.01 eV. Here k is in the reciprocal axes of the conventional cell."]}, "run_times": {"relaxation_and_ground_state": ["The learned potential PET-MAD, first guess at the structure, which DFT may not use (36 atoms): 9 s on 4 vCPUs (AMD EPYC).", "r²SCAN single point, 3 runs (36 atoms): from 33 s (80 k-points) to 1.8 min (24 k-points, spin-polarised) on 4 vCPUs (Intel Xeon), summing to 2.9 min.", "r²SCAN relaxation (36 atoms, 24 k-points, 5 steps): 62 s on 4 vCPUs (Intel Xeon Platinum 8488C).", "r²SCAN single point with band energies (36 atoms, 24 k-points, bands at 59 k-points): 85 s on 16 vCPUs (Intel Xeon).", "r²SCAN single point with band energies, 2 runs (36 atoms, 24 k-points): 27 s (bands at 17 k-points) and 54 s (bands at 7 k-points) on 4 vCPUs.", "r²SCAN+SOC single point with band energies (36 atoms, 12 k-points, bands at 13 k-points): 2.1 min on 4 vCPUs (Intel Xeon 6975P-C).", "Together these used 53 vCPU-minutes."]}}